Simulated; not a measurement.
{"formula": "Y6Si2BiSe3", "space_group": "C2/m", "property": "electric field gradients and quadrupole couplings", "method": {"name": "r²SCAN+rVV10", "program": "dft", "known_error": "In our tests on 74 crystals, 83 quadrupole couplings of various elements lay typically 10% from the measured ones, and within 25% four times in five, though small ones can be far off."}, "notes": ["The gradients are for atoms at rest. Vzz is the tensor's principal value of largest size. A coupling is the size of eQVzz/h, for the isotope's tabulated quadrupole moment Q (Stone, IAEA, INDC(NDS)-0833, 2021, and for Bi arXiv:2503.19488). A site's number counts its element's sites in the structure's order. The gradients are calculated with harder PAW data than usual, which can change the gradients at elements other than Bi by about a tenth.", "Spin–orbit coupling is left out, which can move the gradients at and beside Bi. In our tests it moved some heavy elements' by next to nothing, and Bi's in Bi₂Se₃ by over half."], "caution": "Some of these results are doubtful; see the notes after them.", "structure": {"cell": {"a": 18.154, "b": 4.159, "c": 8.356, "beta": 102.87}, "sites": [["Y", "4i", 0.1713, 0, 0.5765], ["Y", "4i", 0.1722, 0, 0.1026], ["Y", "4i", 0.4926, 0, 0.7358], ["Si", "4i", 0.3326, 0, 0.6642], ["Bi", "2a", 0, 0, 0], ["Se", "2c", 0, 0, 0.5], ["Se", "4i", 0.336, 0, 0.1658]], "relaxed_in": "r²SCAN+rVV10", "starting_structure": "a calculated one from the Alexandria database"}, "values": {"sites": {"Y1": {"Vzz_1e21_V_per_m2": 1.3, "asymmetry": 0.05}, "Y2": {"Vzz_1e21_V_per_m2": -0.94, "asymmetry": 0.73}, "Y3": {"Vzz_1e21_V_per_m2": -0.87, "asymmetry": 0.53}, "Si": {"Vzz_1e21_V_per_m2": 0.31, "asymmetry": 0.63}, "Bi": {"Vzz_1e21_V_per_m2": 3.6, "asymmetry": 0.06, "Vzz_axis": "at 61° to its shortest bond (to Y)", "isotope": "209Bi", "quadrupole_coupling_size_MHz": 36.8, "highest_NQR_line_MHz": 6.13}, "Se1": {"Vzz_1e21_V_per_m2": -3.1, "asymmetry": 0.22}, "Se2": {"Vzz_1e21_V_per_m2": -3.02, "asymmetry": 0.2}}}, "ground_state": {"method": "r²SCAN+rVV10", "program": "dft", "energy_above_hull_meV_per_atom": 44, "magnetic_order": "none"}, "notes_on_the_results": {"notes": ["At Bi, a coarser mesh of k-points changes the gradient by 12%.", "By Löwdin's projections, Bi's p orbital along the axis of Vzz holds 1.33 electrons, and the two across it 1.30 each on average. These counts move charge from anions to cations, so they compare only between sites with like neighbours, and to about 0.03 electron. In our tests an imbalance of under 0.2 electron followed the gradient poorly.", "At Y1, Y2, Y3, Si, Se1 and Se2, a coarser mesh of k-points may change the gradient by up to a quarter, or by 0.04 × 10²¹ V/m² where it is small."]}, "run_times": {"this_property": ["r²SCAN+rVV10 single point with electric field gradients, 2 runs (12 atoms, 800 eV cutoff): 48 s (288 k-points) and 72 s (648 k-points) on 16 vCPUs (AMD EPYC).", "r²SCAN+rVV10 single point (12 atoms, 288 k-points): 22 s on 16 vCPUs (AMD EPYC).", "Together these used 38 vCPU-minutes."]}}